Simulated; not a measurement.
{"formula": "LaMg2", "space_group": "Fd-3m", "property": "phonon-limited electrical resistivity", "method": {"name": "Harmonic phonons and their coupling to the electrons by linear response in r²SCAN, without spin–orbit coupling, and then the Boltzmann equation, whose result our own script scales to the converged plasma energy", "program": "dft", "known_error": "In our tests it gave 0.35 to 1.6 times the measured resistivities of 37 compounds, and typically 0.85 times."}, "notes": ["The mesh of phonons stands for a supercell 12 Å wide. The electrons' smearing of 0.4 eV, with which the phonons were calculated, can hide a weak charge-density wave. For the sums over the Fermi surface, the phonons and their coupling were interpolated onto a much denser mesh.", "The wire is a square one along an edge of the cubic cell, whose walls scatter every electron diffusely. Wires in other directions may differ: in our two tests on cubic metals, they gave up to 7% more in NiAl, and about twice as much in ReO₃.", "In our tests on 20 superconductors, λ in r²SCAN was typically 1.5 times the value inferred from experiment."], "structure": {"origin_choice": 2, "cell": {"a": 8.793}, "sites": [["La", "8a", 0.125, 0.125, 0.125], ["Mg", "16d", 0.5, 0.5, 0.5]], "relaxed_in": "r²SCAN", "starting_structure": "a measured one from the Crystallography Open Database"}, "values": {"resistivity_300K_microohm_cm": 54, "resistivity_rise_300K_percent_per_K": 0.34, "resistivity_77K_microohm_cm": 11, "resistivity_of_8nm_wire_along_best_of_three_axes_300K_microohm_cm": 75, "current_weighted_mean_free_path_300K_nm": 3.7, "drude_lifetime_300K_fs": 7.7, "electronic_thermal_conductivity_by_wiedemann_franz_300K_W_per_m_K": 14, "plasma_energy_eV": 3.4, "root_mean_square_fermi_speed_1e6_m_per_s": 0.42, "states_of_both_spins_at_fermi_level_per_eV_per_atom": 0.73, "electron_phonon_coupling_lambda": 0.55, "transport_electron_phonon_coupling": 0.53, "phonon_energy_below_which_half_of_the_transport_coupling_lies_meV": 7.3, "phonon_energy_below_which_half_of_the_resistivity_at_77K_lies_meV": 7.2}, "ground_state": {"method": "r²SCAN", "program": "dft", "energy_above_hull_meV_per_atom": 0, "magnetic_order": "none"}, "notes_on_the_results": {"notes": ["In μΩ cm, the resistivity is 1207 times the transport coupling, λ_tr, over the square of the plasma energy in eV, times 0.98 for how fully 300 K excites the phonons, and times 1.01 for the rest: the current favours the states that scatter least, and the bands change within kT of the Fermi level. The rise with temperature and the value at 77 K are by Ziman's formula, which at 77 K lay 10 to 80% above the full Boltzmann equation in our tests.", "The mean free path isn't scaled to the converged plasma energy, and its convergence with the mesh for the Fermi surface wasn't checked. With an eighth of the points on the mesh for the Fermi surface, the resistivity comes out 2% lower, and the wire's differs by under 1%. The density of states on the mesh for the Fermi surface is 4% below the converged one, so λ is probably about as much too low. The figure that is given for the states at the Fermi level is the converged one, and not the mesh's. The phonons' own mesh wasn't refined."]}, "run_times": {"this_property": ["r²SCAN single point, 2 runs (6 atoms): 5 s (4×4×4 k-mesh) and 8 s (8×8×8 k-mesh) on 4 vCPUs (AMD EPYC).", "r²SCAN relaxation (6 atoms, 6×6×6 k-mesh, 2 steps): 7 s on 4 vCPUs (AMD EPYC).", "r²SCAN DFPT electron–phonon coupling with its ground state, Boltzmann resistivity and Eliashberg equations (6 atoms, 6×6×6 k-mesh, 2×2×2 q-mesh, 16×16×16 fine k- and q-mesh): 14 min on 16 vCPUs (AMD EPYC).", "Together these used 3.8 vCPU-hours."]}}